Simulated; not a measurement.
{"formula": "Pt4Ag7", "space_group": "Cm", "property": "plasma frequency and Fermi velocity", "method": {"name": "r²SCAN", "program": "The DFT code and BoltzTraP2 26.3.1", "known_error": "In our tests on 28 metals, its plasma frequencies missed the measured ones by 13% in the median and were mostly too high, most of all in the magnets Fe and FeSn, at 1.7 and 2.6 times the measured."}, "notes": ["BoltzTraP2 interpolated the bands from 908 irreducible k-points. The sums over the Fermi surface are at 300 K, without spin–orbit coupling. The plasma frequency is Drude's, unscreened. All electrons are taken to have one mean free path λ, which isn't calculated. Correlations that make electrons heavier are left out."], "structure": {"cell": {"a": 12.537, "b": 2.82, "c": 11.822, "beta": 120.39}, "sites": [["Pt", "2a", 0, 0, 0], ["Pt", "2a", 0.0861, 0, 0.6357], ["Pt", "2a", 0.1752, 0, 0.2727], ["Pt", "2a", 0.7175, 0, 0.0966], ["Ag", "2a", 0.2723, 0, 0.9181], ["Ag", "2a", 0.3608, 0, 0.5472], ["Ag", "2a", 0.448, 0, 0.1812], ["Ag", "2a", 0.5422, 0, 0.8176], ["Ag", "2a", 0.6325, 0, 0.4551], ["Ag", "2a", 0.8113, 0, 0.7321], ["Ag", "2a", 0.9021, 0, 0.3636]], "relaxed_in": "r²SCAN", "starting_structure": "a calculated one from the Alexandria database"}, "values": {"plasma_frequency_eV": 4.93, "rms_fermi_velocity_1e5_m_per_s": 6.44, "resistivity_times_mean_free_path_1e-16_ohm_m2": 14.0, "lowest_plasma_frequency_eV": 3.81, "highest_plasma_frequency_eV": 6.48, "resistivity_times_mean_free_path_along_best_axis_1e-16_ohm_m2": 8.06, "resistivity_times_mean_free_path_along_worst_axis_1e-16_ohm_m2": 23.1}, "ground_state": {"method": "r²SCAN", "program": "dft", "energy_above_hull_meV_per_atom": 36, "magnetic_order": "none"}, "notes_on_the_results": {"notes": ["The plasma frequency is 6.48 eV along b, 4.04 at 12° from a and 3.81 at 12° from the normal to the ab plane, with a root mean square of 4.93. On their own k-mesh, these sums have 0.37 states per eV and atom at the Fermi level.", "The resistivity times λ is 8.06 × 10⁻¹⁶ Ω m² along b, 21.2 at 19° from a and 23.1 at 19° from the normal to the ab plane, with a harmonic mean of 14.0."]}, "run_times": {"this_property": ["r²SCAN single point with band energies, 6 runs (11 atoms, 300 k-points): from 19 s (bands at 125 k-points) to 51 s (bands at 454 k-points) on 16 vCPUs (AMD EPYC), summing to 3.8 min.", "BoltzTraP2, band interpolation and Boltzmann transport, 3 runs (11 atoms, 10 bands): from 10 s (908 irreducible k-points) to 11 s (313 irreducible k-points) on 4 vCPUs (AMD EPYC), summing to 32 s.", "Together these used 63 vCPU-minutes."]}}